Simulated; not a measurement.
{"formula": "SrGa4", "space_group": "I4/mmm", "property": "plasma frequency and Fermi velocity", "method": {"name": "r²SCAN", "program": "The DFT code and BoltzTraP2 26.3.1", "known_error": "In our tests on 28 metals, its plasma frequencies missed the measured ones by 13% in the median and were mostly too high, most of all in the magnets Fe and FeSn, at 1.7 and 2.6 times the measured."}, "caution": "Some of these results are doubtful; see the notes after them.", "values": {"plasma_frequency_eV": null, "rms_fermi_velocity_1e5_m_per_s": null, "resistivity_times_mean_free_path_1e-16_ohm_m2": null}, "structure": {"cell": {"a": 4.423, "c": 10.695}, "sites": [["Sr", "2a", 0, 0, 0], ["Ga", "4d", 0, 0.5, 0.25], ["Ga", "4e", 0, 0, 0.3825]], "relaxed_in": "r²SCAN", "starting_structure": "a measured one from the Crystallography Open Database"}, "ground_state": {"method": "r²SCAN", "program": "dft", "energy_above_hull_meV_per_atom": 0, "magnetic_order": "none"}, "notes_on_the_results": {"notes": ["BoltzTraP2 interpolated the bands from 1183 irreducible k-points. The sums over the Fermi surface are at 300 K, without spin–orbit coupling. The plasma frequency is Drude's, unscreened. All electrons are taken to have one mean free path λ, which isn't calculated. Correlations that make electrons heavier are left out. The figures below failed a check, so they are only a guide, and aren't given as values.", "The plasma frequency is 4.72 eV in the ab plane and 3.02 along c, with a root mean square of 4.23. The root-mean-square velocity is 9.16 × 10⁵ m/s.", "The resistivity times λ is 22.5 × 10⁻¹⁶ Ω m² in the ab plane and 46.0 along c, with a harmonic mean of 27.1.", "These figures aren't settled: between the two densest k-meshes that were used, the lowest, the middle and the highest plasma frequency differ by 0.28, 0.42 and 0.42 eV, and their root mean square by 9%.", "These figures fail our check of the slopes at some points, where the interpolated ones are about 13% too shallow."]}, "run_times": {"this_property": ["r²SCAN single point with band energies, 5 runs (5 atoms, 512 k-points): from 13 s to 26 s (both of those: bands at 320 k-points) on 4 vCPUs, summing to 95 s.", "r²SCAN single point with band energies, 2 runs (5 atoms, 512 k-points): 4 s (bands at 444 k-points) and 10 s (bands at 1,183 k-points) on 16 vCPUs (AMD EPYC).", "BoltzTraP2, band interpolation and Boltzmann transport, 4 runs (5 atoms): from 7 s (4 bands, 89 irreducible k-points) to 15 s (4 bands, 1,183 irreducible k-points) on 4 vCPUs (Intel Xeon), summing to 40 s.", "Together these used 13 vCPU-minutes."]}}